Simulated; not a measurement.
{"formula": "Bi3ScO6", "space_group": "R-3", "property": "point defect", "of": {"defect": "Sn on Bi's site"}, "method": {"name": "HSE06 supercell at one k-point, with the atoms held where r²SCAN left them after a search in PBEsol, and corrected for its size", "program": "VASP 6.6.1, with our DFT code for the band gap and the permittivities, and pydefect 0.10.1 for the correction"}, "notes": ["Charges from +1 to −1 were calculated, in a supercell of 60 atoms whose images lie 10.2 Å apart. There, at one mean-value k-point, away from Γ, VASP relaxed nine defect structures with PBEsol, and then, with r²SCAN, the best at each charge that the defect held. A relaxation stops, often at its first step in the second functional, once it is predicted to gain under 4 meV more in the first or 8 meV in the second, and that gain is counted. One that runs out of steps may have up to 50 meV left. The size correction (after Kumagai and Oba) uses a static permittivity of 19 to 36 by axis.", "Only the nearest neighbours are listed, so longer bonds may be left out.", "In such a compound of Bi, HSE06's gap may be too wide as well as too narrow, and the levels' depths err with it.", "The remaining notes are on the crystal's structure and ground state.", "With spin–orbit coupling a gap in r²SCAN is usually too narrow, so it needn't be nearer the real one than the gap without."], "structure": {"cell": {"a": 10.219, "c": 10.647}, "sites": [["Bi", "18f", 0.0488, 0.2577, 0.2023], ["Sc", "3a", 0, 0, 0], ["Sc", "3b", 0, 0, 0.5], ["O", "18f", 0.0213, 0.1723, 0.8767], ["O", "18f", 0.0533, 0.1965, 0.3928]], "relaxed_in": "r²SCAN", "starting_structure": "a calculated one from the Alexandria database"}, "values": {"host_band_gap_eV": 3.46, "stable_charges": [1, -1], "transition_levels": [{"charges": "+1/-1", "above_valence_band_eV": 2.18, "below_conduction_band_eV": 1.28}]}, "ground_state": {"method": "r²SCAN", "program": "our DFT code", "energy_above_hull_meV_per_atom": 59, "magnetic_order": "none"}, "notes_on_the_results": {"notes": ["VASP then ran HSE06 on three of the defect's structures and on the perfect cell, with the atoms held. Those are the states that were stable in r²SCAN or might become so, and the hybrid hasn't tested any other charge. The valence-band top is the perfect cell's highest level, moved by r²SCAN's step from its k-point to the true top, and the gap of 3.5 eV is HSE06's by our DFT code. These values leave out spin–orbit coupling, which narrows the ground state's gap by 0.24 eV.", "As the Fermi level rises through the gap, the defect's charge goes from +1 to −1. (+1/−1) lies 2.18 eV above the valence-band top and 1.28 eV below the conduction-band bottom. It takes more than one electron at once (negative U), and there the charge 0 lies 0.42 eV higher.", "Counting from the valence-band top, the study from r²SCAN's energies, in the same gap, has (+1/−1) at 2.19 eV.", "At a charge of −1, it has 4 O at 2.11 to 2.59 Å, where Bi had 4 O at 2.13 to 2.40 Å. At a charge of +1, it has 6 O at 2.06 to 2.24 Å, where Bi had 4 O at 2.13 to 2.40 Å.", "The remaining notes are on the crystal's structure and ground state.", "Without spin–orbit coupling, a wide gap in r²SCAN of an oxide of Bi is typically within about 10% of the measured edge of absorption."], "on_the_method": {"known_error": "Twenty donors' levels were 0.13 eV from measured ones on average, but the eight deeper than 0.1 eV were 0.3 off and the worst 1.2."}}, "run_times": {"this_property": ["Our DFT code, r²SCAN single point (20 atoms, 54 k-points): 15 s on 4 vCPUs (Intel Xeon 6975P-C).", "Our DFT code, HSE06 single point with band energies (20 atoms, 54 k-points, bands at 1 k-point): 1.8 min on 16 vCPUs (AMD EPYC).", "Our DFT code, r²SCAN single point with band energies (20 atoms, 81 k-points, bands at 4 k-points): 17 s on 4 vCPUs (AMD EPYC).", "Our DFT code, r²SCAN DFPT Γ-point phonons, permittivity and Born charges with their ground state (20 atoms, 54 k-points, further k-points of its own for the field's response): 67 s on 16 vCPUs (AMD EPYC).", "pydefect, finite-size charge corrections, 10 runs: 2 to 3 s each on 4 vCPUs, summing to 24 s.", "Its runs, timed or not, include those on the perfect crystal, and the semilocal search for the defect's structures."]}}